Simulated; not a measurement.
{"material": "amorphous Ta₅₀N₂₈B₂₂", "nominal_atomic_percent": {"B": 22.0, "N": 28.0, "Ta": 50.0}, "how_its_cells_were_made": "The learned potential PET-MAD-S 1.6 cooled 6 melts of about 100 atoms (starting temperature 4400 to 4500 K) at 120 K/ps, with its pressure corrected to DFT's, to 45% of their starting temperature, and then to 300 K in a few ps. VASP, in r²SCAN at one k-point, without spin, then relaxed each glass's atoms and volume at 0 K. Springs keep nitrogen atoms from pairing while a cell is hot, so a real melt might lose that nitrogen as gas. So fast a quench leaves more disorder than a real glass has, and the composition may really crystallise or unmix.", "cell": "Number 6 of 6. One cell's values scatter about the glass's.", "atoms_in_the_cell": {"B": 22, "N": 28, "Ta": 50}, "structure": {"method": "A learned potential's quench, relaxed in r²SCAN by VASP.", "cubic_cell_side_angstrom": 10.694, "positions_angstrom": {"B": [[6.25, 2.44, 0.38], [4.47, 5.03, 10.45], [8.59, 8.96, 4.28], [9.02, 8.68, 10.6], [0.64, 7.67, 8.83], [1.47, 1.03, 4.34], [1.8, 0.44, 6.0], [10.64, 6.25, 2.34], [8.32, 7.39, 4.43], [10.42, 5.14, 5.58], [3.02, 9.57, 10.15], [4.35, 9.52, 3.48], [5.75, 10.27, 4.4], [6.25, 1.2, 4.16], [2.43, 7.67, 6.03], [0.4, 4.68, 10.04], [2.34, 6.97, 4.48], [3.36, 7.54, 7.52], [3.45, 10.57, 6.58], [1.0, 5.91, 8.89], [9.18, 10.44, 10.01], [9.17, 10.11, 1.0]], "N": [[6.17, 0.07, 8.62], [3.19, 6.87, 1.39], [5.37, 4.08, 3.34], [5.83, 6.75, 2.01], [9.6, 2.13, 9.29], [2.83, 4.29, 2.77], [7.97, 4.67, 2.17], [0.26, 9.04, 3.59], [9.42, 0.95, 3.99], [8.16, 7.87, 7.41], [5.28, 6.82, 4.84], [9.97, 2.54, 6.47], [4.94, 1.74, 0.23], [10.31, 2.27, 1.79], [6.91, 2.64, 7.07], [5.91, 8.18, 9.72], [1.58, 0.96, 0.68], [7.98, 5.43, 8.04], [7.19, 2.79, 9.92], [3.63, 1.63, 2.49], [4.25, 2.67, 8.57], [5.44, 5.1, 7.04], [6.44, 9.44, 1.63], [8.03, 3.39, 4.6], [2.54, 4.29, 6.9], [1.72, 2.33, 8.72], [4.38, 2.52, 5.71], [8.99, 0.05, 6.96]], "Ta": [[5.56, 0.89, 6.64], [3.8, 0.95, 4.45], [2.78, 10.42, 1.79], [10.35, 6.77, 10.68], [8.76, 5.33, 4.01], [4.65, 8.68, 5.76], [4.63, 9.41, 8.54], [1.82, 9.3, 7.61], [10.68, 7.43, 4.92], [0.03, 0.23, 2.51], [7.69, 7.0, 9.38], [9.86, 4.25, 1.52], [2.79, 4.28, 9.16], [8.09, 1.46, 5.56], [5.4, 0.63, 1.98], [9.4, 8.22, 2.3], [7.85, 1.18, 8.51], [7.86, 10.62, 3.03], [7.04, 9.76, 10.43], [8.53, 4.09, 6.6], [1.2, 5.09, 3.8], [7.48, 9.38, 6.07], [1.98, 5.14, 1.0], [0.64, 9.63, 10.5], [2.61, 7.31, 9.91], [3.67, 5.74, 6.14], [10.3, 2.83, 4.4], [5.83, 3.79, 8.63], [9.89, 6.42, 7.48], [6.99, 2.98, 2.74], [8.57, 1.65, 0.54], [4.7, 8.31, 0.98], [6.52, 5.38, 0.82], [10.36, 10.31, 5.32], [4.4, 3.41, 1.55], [9.57, 9.17, 8.24], [0.58, 3.98, 7.41], [0.19, 1.12, 7.75], [2.91, 2.16, 7.04], [8.94, 4.17, 9.48], [0.6, 2.47, 10.4], [6.93, 6.54, 6.36], [6.34, 8.11, 3.48], [5.91, 3.71, 5.34], [5.01, 6.52, 8.72], [3.23, 1.15, 9.89], [2.19, 9.37, 4.5], [1.61, 7.81, 2.23], [4.19, 5.86, 3.16], [1.74, 2.48, 2.49]]}}, "density": {"method": "The volume that VASP's r²SCAN gave after the learned potential's quench.", "known_error": "Against 31 measured amorphous metals it was 3% high on average, and its root-mean-square error in a change was 9%.", "g_per_cm3": 13.1}, "resistivity": {"method": "Calculated by the Kubo–Greenwood formula, in r²SCAN without spin, by our plane-wave PAW DFT code, at 500 eV on a shifted 3×3×3 mesh. The formula's delta function is broadened to a half-width of 0.1 eV at 1/e of its height. The conductivity is averaged over the axes. The structure is VASP's relaxed one, with no thermal motion, so the temperature enters only by the Fermi function. Spin–orbit coupling, localisation beyond the cell, and a real sample's impurities, voids and surfaces are left out.", "known_error": "It narrowly missed our bar on 93 measured amorphous metals with under 40% of Mn, Fe and Co. It was about 10% low on average, and the root-mean-square error of the logarithm was 26% (32% among films), against 53% for one constant. By a split made afterwards, the 71 that are based on transition metals give 21% against 28%, with 83% of clearly different pairs in the right order, where our bar is 85%. All ten that measure over 300 µΩ cm came out at 0.4 to 0.7 of that. Only one of the 93 held nitrogen, and none was a boride or phosphide of an early transition metal.", "cautions": ["Some of these results are doubtful; see the notes after them."], "at_300_k_microohm_cm": 296.0, "at_other_broadenings_microohm_cm": {"0.05 eV": 275.0, "0.2 eV": 247.0, "0.4 eV": 228.0}, "notes_on_the_results": {"cautions": ["In this cell, the program found no broadening at which the conductivity is level at 300 K.", "The ten checked alloys that were calculated at over 200 µΩ cm came out at 0.5 to 1.4 of their measured values, and mostly too low."]}}, "density_of_states": {"method": "Our sums over the same levels, in r²SCAN without spin, by our plane-wave PAW DFT code, each broadened by exp(−x²/s²) with s = 0.15 eV, and counting both spins.", "known_error": "It wasn't checked against measurements. A measured Sommerfeld coefficient is larger than the bare one, by the electrons' coupling to vibrations and spins.", "at_the_fermi_level_per_ev_and_atom": 0.3}, "run_times": ["r²SCAN ground state and Kubo–Greenwood sums in our DFT code (100 atoms): 137 s on 16 vCPUs (AMD EPYC)."]}